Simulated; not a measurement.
{"formula": "Ba3Fe3O8", "space_group": "Amm2", "property": "magnetic ground state among collinear orders", "method": {"name": "r²SCAN+U (U = 2.5 eV on Fe)", "program": "dft", "known_error": "On oxides and halides with a U in our tests, it told rightly whether a magnet has a net moment or is an antiferromagnet in 158 of 184, missed measured ordered moments by 0.3 μB on average, and gave an order to 10 of 11 that really have none. Its competing phases and elements may have used any of our builds. Put on one zero, their energies agreed within 0.13 meV per atom in nine of ten, but about one magnetic run in fifty ended in another state."}, "notes": ["The moments are spins alone, and a site's is that within a sphere whose radius is about 0.4 of its atom's shortest bond.", "A label such as Fe1 counts that element's sites, in the structure's order.", "The polarisation is averaged over about 0.1 eV."], "caution": "Some of these results are doubtful; see the notes after them.", "structure": {"cell": {"a": 13.991, "b": 5.706, "c": 10.031}, "sites": [["Ba", "2a", 0, 0, 0], ["Ba", "2b", 0.5, 0, 0.0032], ["Ba", "4c", 0.1472, 0, 0.6677], ["Ba", "4c", 0.3368, 0, 0.3268], ["Fe", "4c", 0.0943, 0, 0.3372], ["Fe", "4c", 0.2384, 0, 0.0166], ["Fe", "4c", 0.4105, 0, 0.6374], ["O", "2a", 0, 0, 0.4897], ["O", "2b", 0.5, 0, 0.4897], ["O", "4c", 0.1652, 0, 0.1695], ["O", "4d", 0, 0.231, 0.265], ["O", "4e", 0.5, 0.2137, 0.7336], ["O", "8f", 0.1801, 0.2422, 0.9105], ["O", "8f", 0.3344, 0.248, 0.0835]], "relaxed_in": "r²SCAN+U (U = 2.5 eV on Fe)", "starting_structure": "a calculated one from the Materials Project"}, "values": {"magnetic_order": "ferrimagnetic", "kind_of_order_is_decided_in_this_method": true, "net_moment_μB_per_formula_unit": 4.0, "magnetisation_T": 0.23, "site_moments_μB": {"Fe1": [3.62, -3.85], "Fe2": 3.64, "Fe3": [3.21, -3.68], "O1": -0.03, "O3": [0.2, 0.11], "O5": -0.07, "O6": [0.08, 0.05], "O7": [0.12, -0.08]}, "spin_polarisation_at_fermi_level_percent": 100, "whole_band_gap_of_the_insulating_spin_eV": 1.45, "list_of_orders": [{"order": "spins opposed in all of the Fe3–Fe3 pairs at 2.51 Å, all of the Fe1–Fe1 pairs at 2.61 Å, all of the Fe1–Fe2 pairs at 3.81 Å, none of the Fe2–Fe3 pairs at 3.91 Å and none of the Fe1–Fe2 pairs at 3.95 Å", "energy_meV_per_magnetic_atom": -45}, {"order": "spins opposed in all of the Fe3–Fe3 pairs at 2.51 Å, none of the Fe1–Fe1 pairs at 2.61 Å, all of the Fe1–Fe2 pairs at 3.81 Å, none of the Fe2–Fe3 pairs at 3.91 Å and none of the Fe1–Fe2 pairs at 3.95 Å", "energy_meV_per_magnetic_atom": -44}, {"order": "spins opposed in none of the Fe3–Fe3 pairs at 2.51 Å, all of the Fe1–Fe1 pairs at 2.61 Å, all of the Fe1–Fe2 pairs at 3.81 Å, none of the Fe2–Fe3 pairs at 3.91 Å and none of the Fe1–Fe2 pairs at 3.95 Å", "energy_meV_per_magnetic_atom": -43}, {"order": "the ground state's order (spins opposed in all of the Fe3–Fe3 pairs at 2.51 Å, all of the Fe1–Fe1 pairs at 2.61 Å, half of the Fe1–Fe2 pairs at 3.81 Å, half of the Fe2–Fe3 pairs at 3.91 Å and half of the Fe1–Fe2 pairs at 3.95 Å)", "energy_meV_per_magnetic_atom": -22}, {"order": "parallel spins", "energy_meV_per_magnetic_atom": 0}, {"order": "spins opposed in all of the Fe3–Fe3 pairs at 2.51 Å, all of the Fe1–Fe1 pairs at 2.61 Å, all of the Fe1–Fe2 pairs at 3.81 Å, all of the Fe2–Fe3 pairs at 3.91 Å and all of the Fe1–Fe2 pairs at 3.95 Å", "energy_meV_per_magnetic_atom": 45}]}, "ground_state": {"method": "r²SCAN+U", "program": "dft", "energy_above_hull_meV_per_atom": 62}, "notes_on_the_results": {"notes": ["By their coarse meshes of k-points, the list's energies can be several meV off.", "Another structure of this formula, one from the Materials Project in space group Pmma, lies 27 meV per atom below the crystal.", "Spins are opposed in all of the Fe3–Fe3 pairs at 2.50 Å and in all of the Fe1–Fe1 pairs at 2.64 Å. The pairs that O bridges at over 140° are Fe–O–Fe at 3.80 Å (177°) and 3.93 Å (165 to 173°), half opposed.", "This is the lowest state found from 44 collinear starts. The list's distances and energies, per Fe, are from rougher runs with fewer k-points, on the structure relaxed from parallel spins. With the two compared states relaxed and with the full k-points, this state lies 74 meV per Fe below parallel spins. The order that is lowest in the list ends 26 meV per Fe above this one. The list leaves out further states, from −42 up.", "In its magnetic order, a distortion strains the crystal by up to 0.2% and shifts atoms by up to 0.09 Å, which is averaged out in the structure that is given. Before that averaging, half of Fe3 has 5 O (2 at 1.89, 1 at 1.90 and 2 at 2.11 Å) and half has 5 O (2 at 1.86, 2 at 1.89 and 1 at 1.98 Å); half of Fe1 has 6 O (3 at 1.94, 1 at 1.96 and 2 at 2.07 Å) and half has 6 O at 1.94 to 2.10 Å; half of Fe2 has 5 O (1 at 1.85, 2 at 1.94 and 2 at 2.01 Å) and half has 5 O (1 at 1.83, 2 at 1.91 and 2 at 2.12 Å).", "The electrons with a U may settle in several states, and this is the lowest that a search found in this cell.", "It is a half-metal, with its gap in the minority spin.", "The crystal comes out as a metal with its U, which suits insulators: a U favours moments, and an order of charges or orbitals that would open a gap can be missed."]}}